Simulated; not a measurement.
{"formula": "Sc2CuAl9", "space_group": "P4/mmm", "property": "plasma frequency and Fermi velocity", "method": {"name": "r²SCAN", "program": "The DFT code and BoltzTraP2 26.3.1", "known_error": "In our tests on 28 metals, its plasma frequencies missed the measured ones by 13% in the median and were mostly too high, most of all in the magnets Fe and FeSn, at 1.7 and 2.6 times the measured."}, "notes": ["BoltzTraP2 interpolated the bands from 676 irreducible k-points. The sums over the Fermi surface are at 300 K, without spin–orbit coupling. The plasma frequency is Drude's, unscreened. All electrons are taken to have one mean free path λ, which isn't calculated. Correlations that make electrons heavier are left out."], "values": {"plasma_frequency_eV": 4.65, "rms_fermi_velocity_1e5_m_per_s": 6.46, "resistivity_times_mean_free_path_1e-16_ohm_m2": 16.5, "lowest_plasma_frequency_eV": 3.6, "highest_plasma_frequency_eV": 5.09, "resistivity_times_mean_free_path_along_best_axis_1e-16_ohm_m2": 14.3, "resistivity_times_mean_free_path_along_worst_axis_1e-16_ohm_m2": 23.8}, "structure": {"cell": {"a": 4.037, "c": 12.016}, "sites": [["Sc", "2g", 0, 0, 0.329], ["Cu", "1a", 0, 0, 0], ["Al", "1c", 0.5, 0.5, 0], ["Al", "2e", 0, 0.5, 0.5], ["Al", "2h", 0.5, 0.5, 0.3293], ["Al", "4i", 0, 0.5, 0.1529]], "relaxed_in": "r²SCAN", "starting_structure": "a calculated one from the Alexandria database"}, "ground_state": {"method": "r²SCAN", "program": "dft", "energy_above_hull_meV_per_atom": 73, "magnetic_order": "none"}, "notes_on_the_results": {"notes": ["The plasma frequency is 5.09 eV in the ab plane and 3.60 along c, with a root mean square of 4.65. On their own k-mesh, these sums have 0.32 states per eV and atom at the Fermi level.", "The resistivity times λ is 14.3 × 10⁻¹⁶ Ω m² in the ab plane and 23.8 along c, with a harmonic mean of 16.5."]}, "run_times": {"this_property": ["r²SCAN single point with band energies (12 atoms, 256 k-points, bands at 50 k-points): 16 s on 4 vCPUs (AMD EPYC).", "r²SCAN single point with band energies, 6 runs (12 atoms, 256 k-points): from 7 s (bands at 270 k-points) to 15 s (bands at 676 k-points) on 16 vCPUs (AMD EPYC), summing to 64 s.", "BoltzTraP2, band interpolation and Boltzmann transport, 4 runs (12 atoms, 8 bands): from 8 s (50 irreducible k-points) to 14 s (676 irreducible k-points) on 4 vCPUs (Intel Xeon), summing to 42 s.", "Together these used 21 vCPU-minutes."]}}